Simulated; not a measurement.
{"material": "amorphous Sb₅₉Te₂₃Se₁₈", "nominal_atomic_percent": {"Sb": 59.0, "Se": 18.0, "Te": 23.0}, "how_its_cells_were_made": "A learned potential (a NEP) cooled 6 melts of about 100 atoms (starting temperature 1200 K) at 0.7 to 6.3 K/ps, under 0.3 GPa, and another, PET-MAD, annealed them. VASP, in r²SCAN+rVV10 without spin, then relaxed each glass's atoms and volume at 0 K. The melts were cooled under a load, which was chosen to bring six trial glasses near their measured densities. So fast a quench leaves more disorder than a real glass has, and the composition may really crystallise or unmix.", "cell": "Number 6 of 6. One cell's values scatter about the glass's.", "atoms_in_the_cell": {"Sb": 60, "Se": 18, "Te": 23}, "structure": {"method": "A learned potential's quench, last relaxed in r²SCAN+rVV10 by our DFT code.", "cubic_cell_side_angstrom": 14.9, "positions_angstrom": {"Sb": [[13.03, 11.92, 11.58], [12.54, 3.85, 10.41], [3.15, 11.42, 3.99], [4.6, 12.57, 6.22], [4.65, 9.03, 13.16], [0.77, 8.07, 1.03], [13.04, 6.83, 0.29], [5.44, 1.14, 12.78], [5.51, 9.76, 6.75], [1.66, 4.09, 14.8], [3.0, 10.88, 11.56], [14.26, 0.9, 14.08], [1.05, 11.09, 5.93], [12.97, 5.14, 7.79], [10.47, 0.12, 6.08], [1.81, 12.19, 13.85], [0.02, 0.18, 4.19], [14.68, 11.04, 9.39], [7.68, 12.48, 4.46], [8.42, 4.01, 8.91], [6.62, 2.02, 6.84], [14.31, 9.87, 13.18], [9.5, 7.73, 5.64], [2.26, 3.15, 10.08], [9.78, 12.21, 9.61], [14.88, 11.97, 1.91], [4.93, 12.5, 1.3], [6.42, 7.13, 1.91], [8.9, 2.4, 5.09], [13.04, 0.46, 9.75], [12.63, 7.63, 12.47], [7.31, 6.72, 8.31], [2.19, 7.36, 6.5], [3.51, 8.89, 8.64], [10.87, 3.34, 14.36], [4.83, 0.7, 4.95], [4.2, 14.52, 10.64], [6.97, 11.55, 9.5], [13.21, 3.19, 2.77], [9.09, 13.81, 0.85], [0.33, 13.94, 12.04], [2.13, 13.08, 7.73], [10.2, 9.63, 10.75], [3.36, 4.85, 7.37], [6.63, 3.16, 1.74], [14.55, 5.61, 11.67], [10.25, 6.23, 1.39], [9.94, 9.05, 2.18], [13.8, 12.43, 4.58], [7.15, 4.76, 12.84], [10.89, 11.46, 7.04], [2.31, 5.92, 2.07], [13.17, 14.27, 1.35], [6.97, 11.7, 12.46], [13.03, 9.48, 7.48], [11.46, 12.9, 14.31], [1.86, 0.72, 6.38], [5.75, 4.64, 5.79], [13.78, 6.87, 4.82], [4.7, 6.37, 9.5]], "Se": [[1.07, 9.16, 11.08], [7.9, 5.14, 2.93], [14.81, 8.8, 3.39], [7.67, 8.75, 3.66], [9.76, 4.36, 6.65], [11.48, 8.93, 4.42], [8.2, 13.72, 6.66], [3.95, 1.56, 8.9], [4.19, 13.35, 13.79], [11.93, 5.36, 3.59], [8.27, 2.81, 14.2], [10.88, 2.22, 1.8], [2.16, 13.53, 2.74], [8.76, 9.86, 6.87], [6.33, 14.07, 9.19], [6.05, 3.13, 11.15], [13.79, 4.37, 14.72], [9.33, 10.62, 12.97]], "Te": [[7.93, 14.35, 12.7], [13.43, 13.39, 7.83], [10.26, 12.62, 3.32], [5.07, 4.77, 14.88], [4.25, 8.13, 4.71], [11.55, 0.96, 12.87], [10.1, 5.12, 11.01], [3.99, 9.8, 0.92], [11.22, 7.4, 8.22], [8.17, 7.66, 14.65], [0.13, 2.15, 8.28], [7.51, 11.47, 0.87], [4.28, 3.33, 3.65], [0.87, 4.86, 4.26], [0.16, 6.63, 9.03], [12.36, 10.42, 0.66], [2.87, 6.9, 13.26], [2.27, 1.72, 12.45], [10.47, 1.14, 8.76], [7.68, 8.22, 10.67], [12.92, 2.01, 5.33], [6.93, 0.02, 3.11], [1.86, 1.76, 1.33]]}}, "density": {"method": "The volume that VASP's r²SCAN+rVV10 gave after the learned potential's quench.", "known_error": "It was about 4% under the measured density in 32 chalcogenide glasses and films.", "g_per_cm3": 5.85}, "thermal_conductivity": {"method": "Calculated by the harmonic theory of Allen and Feldman, in r²SCAN+rVV10 without spin, by our plane-wave PAW DFT code. That relaxed the cell's atoms again at its volume, to 0.003 eV/Å, and found its force constants by perturbation theory, at 300 eV and Γ. They were interpolated to 4×4×4 wavevectors, with the long-ranged forces of the Born charges. A mode's diffusivity sums its couplings to the others by the heat flux, and we gave that sum's delta function a Gaussian's standard deviation of 0.29 meV, which is four spacings of the lower half of the modes. The modes have Bose–Einstein statistics, and the structure is frozen at every temperature. Anharmonicity, the long free paths of sound waves, any electrons' heat and a film's interfaces are left out.", "known_error": "It usually reads low, and it failed its check on changes. For about 35 chalcogenide glasses and films at room temperature, it gave a median of about 0.75 of the measured value, and 0.6 to 1.15 for eight in ten. Most bulk selenides read about 0.7, as did Ge₂Sb₂Te₅, the best-measured film, while one laboratory's films and two Te-rich glasses mostly read high. It followed the changes among bulk Ge–Ga–Se glasses, but among like tellurides it did worse than assuming none. Other temperatures are unchecked, and many such glasses soften or crystallise below 600 K.", "cautions": ["Some of these results are doubtful; see the notes after them."], "at_300_k_w_per_m_k": 0.166, "along_x_y_and_z_at_300_k_w_per_m_k": [0.194, 0.147, 0.156], "by_temperature_w_per_m_k": {"100 K": 0.156, "150 K": 0.162, "200 K": 0.164, "250 K": 0.165, "300 K": 0.166, "400 K": 0.167, "500 K": 0.167, "600 K": 0.167}, "notes_on_the_results": {"cautions": ["In this cell, some interpolated modes away from Γ are imaginary, and are left out.", "In this cell, halving or doubling the Gaussian changes the value at 300 K by 22%.", "In this cell, halving or doubling the Gaussian changes the value at 100 K by 24%."]}}, "dielectric_response": {"method": "Perturbation theory in r²SCAN+rVV10 by our DFT code, on one shifted k-point, with the ions' part from the harmonic modes at Γ. One soft mode can dominate that part in a cell.", "known_error": "These weren't checked against measurements, and defect levels in a quenched cell's gap can inflate them. In 99 chalcogenide cells the electronic constant was a median 6% above that of a method in VASP, and the static one 9%. In this cell, the program warned that the k-points may be too few for this response.", "electronic_dielectric_constant": 23.1, "static_dielectric_constant": 58.0, "mean_born_charges_e": {"Sb": 1.79, "Se": -2.8, "Te": -2.47}}, "notes_on_the_results": {"remarks": ["3 of the 6 melts showed Bragg peaks at first, and ended amorphous only when cooled again, faster."]}, "run_times": ["r²SCAN+rVV10 relaxation, perturbation theory with a field and Allen–Feldman sums in our DFT code (101 atoms): 4,527 s on 16 vCPUs (AMD EPYC)."]}